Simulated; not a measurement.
{"formula": "Hf4AgIn5", "space_group": "P4/mmm", "property": "plasma frequency and Fermi velocity", "method": {"name": "r²SCAN", "program": "The DFT code and BoltzTraP2 26.3.1", "known_error": "In our tests on 28 metals, its plasma frequencies missed the measured ones by 13% in the median and were mostly too high, most of all in the magnets Fe and FeSn, at 1.7 and 2.6 times the measured."}, "notes": ["BoltzTraP2 interpolated the bands from 264 irreducible k-points. The sums over the Fermi surface are at 300 K, without spin–orbit coupling. The plasma frequency is Drude's, unscreened. All electrons are taken to have one mean free path λ, which isn't calculated. Correlations that make electrons heavier are left out."], "structure": {"cell": {"a": 3.119, "c": 21.61}, "sites": [["Hf", "2g", 0, 0, 0.194], ["Hf", "2g", 0, 0, 0.3979], ["Ag", "1a", 0, 0, 0], ["In", "1d", 0.5, 0.5, 0.5], ["In", "2h", 0.5, 0.5, 0.0937], ["In", "2h", 0.5, 0.5, 0.2963]], "relaxed_in": "r²SCAN", "starting_structure": "a calculated one from the Alexandria database"}, "values": {"plasma_frequency_eV": 4.68, "rms_fermi_velocity_1e5_m_per_s": 5.99, "resistivity_times_mean_free_path_1e-16_ohm_m2": 14.3, "lowest_plasma_frequency_eV": 3.79, "highest_plasma_frequency_eV": 5.07, "resistivity_times_mean_free_path_along_best_axis_1e-16_ohm_m2": 12.3, "resistivity_times_mean_free_path_along_worst_axis_1e-16_ohm_m2": 21.3}, "ground_state": {"method": "r²SCAN", "program": "dft", "energy_above_hull_meV_per_atom": 23, "magnetic_order": "none"}, "notes_on_the_results": {"notes": ["The plasma frequency is 5.07 eV in the ab plane and 3.79 along c, with a root mean square of 4.68. On their own k-mesh, these sums have 0.49 states per eV and atom at the Fermi level.", "The resistivity times λ is 12.3 × 10⁻¹⁶ Ω m² in the ab plane and 21.3 along c, with a harmonic mean of 14.3."]}, "run_times": {"this_property": ["r²SCAN single point with band energies (10 atoms, 242 k-points, bands at 63 k-points): 26 s on 4 vCPUs (AMD EPYC).", "r²SCAN single point with band energies, 4 runs (10 atoms, 242 k-points): from 13 s (bands at 120 k-points) to 29 s (bands at 320 k-points) on 16 vCPUs (AMD EPYC), summing to 87 s.", "BoltzTraP2, band interpolation and Boltzmann transport, 3 runs (10 atoms, 8 bands): from 8 s (264 irreducible k-points) to 9 s (120 irreducible k-points) on 4 vCPUs (AMD EPYC), summing to 26 s.", "Together these used 27 vCPU-minutes."]}}